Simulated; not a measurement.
{"material": "Zr₂Rh on GaN(0001)", "family": "contacts to nitride semiconductors", "design": {"semiconductor": "GaN", "face": "(0001)", "contact": "Zr2Rh"}, "name": "Zr₂Rh on GaN(0001)", "semiconductor": "GaN", "semiconductor_face": "(0001)", "contact": "Zr2Rh", "contact_structure": "relaxed from COD 1524522", "contact_space_group": "I4/mcm", "spin": "none, so any magnetic order is left out", "terminating_element": null, "segregated_element": null, "method": "Periodic cells of alternating semiconductor and contact, each with two interfaces and its own orientation of the contact, which takes the strain. The learned potential PET-MAD chose each cell's endings and arrangement. Our DFT code then relaxed all but the semiconductor's middle in r²SCAN (PAW, 480 eV). A barrier joins r²SCAN's Fermi level to the bulk's HSE06 band edges through the electrostatic potential in that middle, with spin–orbit coupling in the valence edge. It is the named face's, and the interface energy is the mean of that face's and the opposite one's. The interface energy is against the bulk semiconductor and the strained contact, whose strain energy is the learned potential's, at the chemical potentials given, which are in the middle of any range that is left free, and against the pure element for any added atoms. That with no reservoir has each cell at the potentials that favour it least, of those that the two crystals allow. A relaxation has settled once its forces are under 0.12 eV/Å and the next step promises under 0.03 eV, or once they are under 0.35 eV/Å and two steps have gained under 0.03 eV.", "check_against_measurements": {"summary": "This method failed its comparison with measurements on such contacts. Against published electron barriers of 13 contacts on GaN and AlN, it was 1.16 eV off (root mean square), though studies of n-type and p-type layers differ by more than that among themselves. Within one study, the difference between two contacts was 1.00 eV off, which is worse than the 0.42 eV of predicting none. AlGaN₂, BN, most compounds and interface energies are unchecked. That comparison came before the search was made to favour stoichiometric faces, and a rerun of most of its cases was still worse than predicting none. The calculated gaps of GaN and AlN are 3.15 and 5.61 eV, against a measured 3.43 (Liu et al., MRS Proceedings) and 6.02 (Physical Review B 82, 075208, 2010). So these values are this method's, and aren't known to be a real contact's.", "properties": {}}, "notes": ["on this polar face the barrier is rough, as the potential's slope in the semiconductor's middle is followed in a straight line to the face", "every interface is clean and at 0 K; the search lets the outer 3 to 4 Å of each crystal mix, which for a reactive metal can take up most or all of the contact, as that may be only 11 Å thick", "the search is short and can miss the lowest arrangement, and the barriers have no image lowering or band bending", "the k-mesh is shifted to leave out the zone's centre, so states at a band's very edge aren't sampled; a negative barrier means that the Fermi level lies in the band, and its size is rough", "VASP supplied the band edges' small steps from the k-mesh to the true extrema, and the spin–orbit shift", "in choosing the cells, any more or less N than a stoichiometric face has was priced at whichever end of the semiconductor's range of chemical potentials favours it least", "the search could add or remove outer atoms, so the element that meets the contact needn't be the one that usually ends this face"], "caution": "Some of these results are doubtful; see the notes after them.", "electron_barrier_eV": 1.75, "hole_barrier_eV": 1.41, "hse06_band_gap_eV": 3.15, "interface_energy_J_per_m2": -2.42, "interface_energy_with_no_reservoir_J_per_m2": -0.89, "values_are": "means over the cells", "cells_without_a_result": 0, "barrier_standard_error_eV": 0.27, "barrier_standard_error_is": "from the 0.27 eV by which such a contact's cells usually scatter", "chemical_potentials_against_the_elements_eV": {"Ga": -0.65, "N": -0.65, "Zr": -0.44, "Rh": -0.89}, "cells": [{"contact_face": "(110)", "contact_strains_percent": [4.2, -2.4], "area_angstrom2": 26.4, "formula": "Ga22N27Rh6Zr16", "electron_barrier_eV": 1.75, "hole_barrier_eV": 1.41, "interface_energy_J_per_m2": -2.42, "rough_electron_barrier_at_the_opposite_face_eV": 1.15, "depth_of_the_deepest_atom_whose_bonding_differs_from_the_bulks_angstrom": 5.2, "k_mesh": [6, 6, 1], "largest_force_eV_per_angstrom": 0.112, "relaxation_settled": true, "thickest_mixed_layer_angstrom": 1.4, "contact_atoms": 22, "contact_atoms_over_3.6_angstrom_from_the_semiconductors": 10, "structure_from_the_learned_potential": {"lattice_angstrom": [[0.0, 5.523, 0.0], [-4.783, -2.761, 0.0], [0.188, -0.772, 37.766]], "species": ["Zr", "Rh", "Rh", "Zr", "Zr", "N", "N", "N", "Zr", "Ga", "N", "N", "N", "Ga", "Ga", "Ga", "N", "N", "N", "Ga", "Ga", "Ga", "N", "N", "N", "Ga", "Ga", "Ga", "N", "N", "N", "Ga", "Ga", "Ga", "N", "N", "N", "Ga", "Ga", "Ga", "N", "N", "N", "Ga", "Ga", "Ga", "Ga", "Ga", "Ga", "N", "N", "N", "Zr", "Zr", "N", "N", "N", "Zr", "Zr", "Zr", "Rh", "Rh", "Zr", "Zr", "Zr", "Zr", "Rh", "Rh", "Zr", "Zr", "Zr"], "cartesian_positions_angstrom": [[-3.193, -0.982, -14.455], [-0.875, 3.169, -13.738], [-0.822, 0.451, -13.758], [-3.184, 1.818, -12.618], [-1.586, -0.918, -11.326], [-3.26, 0.235, -10.956], [-4.531, 2.701, -10.945], [-1.766, 2.58, -10.925], [-4.78, -0.923, -10.251], [-3.186, 1.835, -9.844], [-4.78, -0.919, -8.135], [-1.592, 4.605, -8.187], [-3.186, 1.84, -7.994], [-1.569, 2.837, -7.451], [-0.072, -0.016, -7.449], [-3.134, -0.057, -7.448], [-3.189, -0.006, -5.508], [-0.003, 0.004, -5.509], [-1.586, 2.765, -5.51], [0.001, 1.841, -4.863], [-1.593, -0.919, -4.855], [-3.186, 1.842, -4.874], [0.0, 1.841, -2.917], [-1.594, -0.92, -2.917], [-3.188, 1.841, -2.917], [-3.188, 0.0, -2.277], [0.0, 0.0, -2.277], [-1.594, 2.761, -2.277], [-3.188, 0.0, -0.32], [0.0, 0.0, -0.32], [-1.594, 2.761, -0.32], [0.0, 1.841, 0.32], [-1.594, -0.92, 0.32], [-3.188, 1.841, 0.32], [0.0, 1.841, 2.277], [-1.594, -0.92, 2.277], [-3.188, 1.841, 2.277], [-3.188, 0.0, 2.917], [0.0, 0.0, 2.917], [-1.594, 2.761, 2.917], [-3.192, -0.002, 4.881], [-0.002, -0.002, 4.853], [-1.597, 2.76, 4.881], [-0.002, 1.827, 5.54], [-1.586, -0.915, 5.539], [-3.201, 1.846, 5.54], [-1.502, -0.869, 8.045], [-0.012, 1.736, 8.046], [-3.284, 1.878, 8.047], [-1.701, 0.978, 9.028], [-0.003, 3.561, 9.024], [-3.088, -1.782, 9.034], [-1.628, 2.769, 10.411], [-3.198, -0.034, 10.41], [-3.074, 1.812, 11.71], [-4.757, -0.799, 11.746], [-1.731, -0.996, 11.778], [-4.731, 1.056, 12.882], [-1.501, 0.925, 12.906], [-3.187, -1.764, 13.329], [-0.824, 2.366, 15.144], [-0.732, -0.407, 15.186], [-3.159, 0.913, 15.655], [-4.686, -1.807, 17.301], [-1.568, 3.704, 17.314], [-3.122, 0.934, 18.775], [-0.732, 2.315, 19.561], [-0.728, -0.45, 19.555], [-3.126, -1.824, 20.303], [-4.674, 0.932, 21.884], [-1.546, 0.936, 21.849]]}, "structure_relaxed_in_r2scan": {"lattice_angstrom": [[0.0, 5.523, 0.0], [-4.783, -2.761, 0.0], [0.14, -0.778, 37.71]], "species": ["Zr", "Rh", "Rh", "Zr", "Zr", "N", "N", "N", "Zr", "Ga", "N", "N", "N", "Ga", "Ga", "Ga", "N", "N", "N", "Ga", "Ga", "Ga", "N", "N", "N", "Ga", "Ga", "Ga", "N", "N", "N", "Ga", "Ga", "Ga", "N", "N", "N", "Ga", "Ga", "Ga", "N", "N", "N", "Ga", "Ga", "Ga", "Ga", "Ga", "Ga", "N", "N", "N", "Zr", "Zr", "N", "N", "N", "Zr", "Zr", "Zr", "Rh", "Rh", "Zr", "Zr", "Zr", "Zr", "Rh", "Rh", "Zr", "Zr", "Zr"], "cartesian_positions_angstrom": [[-3.068, -1.014, -14.547], [-0.858, 3.101, -13.714], [-0.726, 0.41, -13.751], [-3.19, 1.795, -12.708], [-1.598, -0.895, -11.409], [-3.271, 0.228, -10.979], [-4.558, 2.725, -10.957], [-1.773, 2.6, -10.977], [-4.801, -0.903, -10.241], [-3.196, 1.852, -9.889], [-4.789, -0.917, -8.129], [-1.6, 4.604, -8.159], [-3.194, 1.842, -8.029], [-1.584, 2.828, -7.456], [-0.069, -0.016, -7.459], [-3.146, -0.044, -7.458], [-3.193, -0.002, -5.505], [-0.005, 0.004, -5.506], [-1.593, 2.762, -5.504], [-0.002, 1.842, -4.866], [-1.597, -0.919, -4.863], [-3.192, 1.842, -4.874], [0.0, 1.841, -2.917], [-1.594, -0.92, -2.917], [-3.188, 1.841, -2.917], [-3.188, 0.0, -2.277], [0.0, 0.0, -2.277], [-1.594, 2.761, -2.277], [-3.188, 0.0, -0.32], [0.0, 0.0, -0.32], [-1.594, 2.761, -0.32], [0.0, 1.841, 0.32], [-1.594, -0.92, 0.32], [-3.188, 1.841, 0.32], [0.0, 1.841, 2.277], [-1.594, -0.92, 2.277], [-3.188, 1.841, 2.277], [-3.188, 0.0, 2.917], [0.0, 0.0, 2.917], [-1.594, 2.761, 2.917], [-3.192, 0.001, 4.875], [-0.003, 0.001, 4.85], [-1.597, 2.762, 4.874], [-0.003, 1.829, 5.541], [-1.588, -0.914, 5.538], [-3.202, 1.849, 5.54], [-1.52, -0.871, 8.029], [-0.023, 1.762, 8.03], [-3.275, 1.883, 8.03], [-1.708, 0.985, 9.011], [-0.009, 3.567, 9.0], [-3.099, -1.772, 9.014], [-1.636, 2.781, 10.425], [-3.201, -0.013, 10.397], [-3.066, 1.799, 11.691], [-4.789, -0.729, 11.744], [-1.754, -0.98, 11.81], [-4.713, 1.105, 12.876], [-1.493, 0.957, 12.944], [-3.184, -1.713, 13.386], [-0.853, 2.361, 15.144], [-0.87, -0.411, 15.201], [-3.211, 0.92, 15.64], [-4.6, -1.824, 17.299], [-1.513, 3.69, 17.364], [-3.088, 0.91, 18.736], [-0.621, 2.273, 19.527], [-0.633, -0.48, 19.525], [-3.047, -1.849, 20.236], [-4.65, 0.89, 21.848], [-1.541, 0.901, 21.798]]}}], "notes_on_the_results": {"notes": ["in cell 1 one or more of the contact's atoms have at least four N neighbours, as in their nitride, which the mixed layer's thickness can miss; the barrier is that of this reacted interface", "in cell 1 the two interfaces together hold much more N than the semiconductor's formula gives, as the search could add and remove atoms; a real contact with less N to draw on could have another barrier", "a negative interface energy may mean that the two crystals gain by reacting, or may come from where a free chemical potential was put in its range. The barrier is that of the arrangements found, and another search could give a different one", "the search could add or remove atoms at the chemical potentials given, as if from a reservoir, and the interface energy includes what that gained; had the two crystals been their only source, with pure elements left over, the same cells would give −0.89 J/m², or less if those elements reacted in turn"]}, "run_times": ["structure search with the learned potential PET-MAD, 3 runs (71 to 139 atoms): 294 to 800 s each on 16 vCPUs (AMD EPYC, Intel Xeon).", "r²SCAN relaxation in our DFT code (71 atoms): 146 s on 16 vCPUs (AMD EPYC).", "r²SCAN single point in our DFT code (71 atoms): 155 s on 16 vCPUs (AMD EPYC)."]}